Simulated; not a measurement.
{"formula": "CuAu2Al2", "space_group": "Pmmn", "property": "relaxed structure and formation energy", "method": {"name": "r²SCAN", "program": "our DFT code", "known_error": "On alloys and other crystals with few anions or none in our tests, it missed measured formation enthalpies by 0.05 eV per atom and volumes by 1.5% on average. Its competing phases and elements may have used any of our builds. Put on one zero, their energies agreed within 0.13 meV per atom in nine of ten, but about one magnetic run in fifty ended in another state."}, "notes": ["A learned potential took the relaxation's first steps, and DFT finished it. No distortion of lower symmetry was looked for, except any that an order of spins or orbitals brings, so the crystal may be unstable against one.", "The values with spin–orbit coupling rest on a further run, with no atom moved. All the others leave it out. In our tests on six compounds, our DFT code and VASP differed by 0.01 eV per atom on average in the coupling's effect on the formation energy.", "The hull is built from a list of measured and predicted phases of these elements, in the same method. Most of those were relaxed by a learned potential and then loosely by DFT, which in a few left the potential's cell as it was.", "In our tests the cohesive energies of 22 transition metals missed by 0.4 eV per atom on average, and a compound carries its elements' errors in proportion.", "The states at the Fermi level are averaged over about 0.1 eV.", "A label such as Au1 counts that element's sites, in the structure's order.", "The formation energy is relative to fcc Cu, fcc Au and fcc Al.", "Our list of phases has no other structure of this formula, so none was compared."], "structure": {"origin_choice": 2, "cell": {"a": 4.279, "b": 4.301, "c": 9.089}, "sites": [["Cu", "2a", 0.25, 0.25, 0.1811], ["Au", "2b", 0.25, 0.75, 0.3449], ["Au", "2b", 0.25, 0.75, 0.9949], ["Al", "2a", 0.25, 0.25, 0.493], ["Al", "2a", 0.25, 0.25, 0.8227]], "relaxed_in": "r²SCAN", "before_relaxation": {"source": "a calculated one from the Alexandria database", "space_group": "Pmmn", "origin_choice": 2, "cell": {"a": 4.36, "b": 4.388, "c": 9.029}, "sites": [["Cu", "2a", 0.25, 0.25, 0.1824], ["Au", "2b", 0.25, 0.75, 0.3463], ["Au", "2b", 0.25, 0.75, 0.9922], ["Al", "2a", 0.25, 0.25, 0.493], ["Al", "2a", 0.25, 0.25, 0.8214]]}}, "values": {"formation_energy_eV_per_atom": -0.295, "energy_above_hull_meV_per_atom": 48, "cohesive_energy_eV_per_atom": 3.88, "band_gap_eV": 0.0, "states_at_fermi_level_per_eV_per_atom": 0.31, "unenhanced_sommerfeld_coefficient_mJ_per_K2_per_mol_of_atoms": 0.73, "density_g_per_cm3": 10.15, "volume_Å3_per_atom": 16.73, "magnetic_order": "none", "formation_energy_with_spin_orbit_eV_per_atom": -0.326, "band_gap_with_spin_orbit_eV": 0.0, "states_at_fermi_level_with_spin_orbit_per_eV_per_atom": 0.31, "dimensions_of_bonding": 3, "is_polar": false, "nearest_neighbours_Å": {"Au–Al": 2.54, "Cu–Au": 2.62}, "neighbours": {"Cu": "6 Au (2 at 2.62, 2 at 2.67 and 2 at 2.74 Å) and 5 Al (1 at 2.83 and 4 at 3.03 Å)", "Au1": "6 Al (2 at 2.54, 2 at 2.60 and 2 at 2.63 Å) and 2 Cu at 2.62 Å", "Au2": "4 Al (2 at 2.66 and 2 at 2.71 Å), 4 Cu (2 at 2.67 and 2 at 2.74 Å) and 4 Au at 3.03 Å", "Al1": "4 Au (2 at 2.54 and 2 at 2.60 Å), 1 Cu at 2.83 Å and 5 Al (1 at 3.00 and 4 at 3.04 Å)", "Al2": "6 Au (2 at 2.63, 2 at 2.66 and 2 at 2.71 Å), 1 Al at 3.00 Å and 4 Cu at 3.03 Å"}, "lowest_mixture_of_other_formulas": [{"formula": "Cu2AuAl", "space_group": "Pmmn", "share_of_atoms": 0.4, "formation_energy_eV_per_atom": -0.245, "structure_is_by_analogy": true}, {"formula": "Au7Al4", "space_group": "P2_1/m", "share_of_atoms": 0.33, "formation_energy_eV_per_atom": -0.349, "structure_is_from": "our own calculations"}, {"formula": "AuAl2", "space_group": "Fm-3m", "share_of_atoms": 0.27, "formation_energy_eV_per_atom": -0.483, "structure_is_from": "the Materials Project"}], "energy_above_that_mixture_meV_per_atom": 48}, "notes_on_the_results": {"notes": ["No lower state came from starting with parallel spins."]}, "run_times": {"relaxation_and_ground_state": ["The learned potential PET-MAD, first guess at the structure, which DFT may not use (10 atoms): 13 s on 4 vCPUs (AMD EPYC).", "Our DFT code, r²SCAN single point, 5 runs (10 atoms): from 7 s (196 k-points, light settings) to 15 s (196 k-points, spin-polarised, light settings) on 4 vCPUs (AMD EPYC), summing to 58 s.", "Our DFT code, r²SCAN relaxation, 2 runs (10 atoms): 11 s (216 k-points, 6 steps) and 16 s (512 k-points, 5 steps) on 16 vCPUs (AMD EPYC).", "Our DFT code, r²SCAN single point with band energies (10 atoms, 294 k-points, bands at 246 k-points): 10 s on 16 vCPUs (AMD EPYC).", "Our DFT code, r²SCAN single point with density of states (10 atoms, 120 k-points, 960-point k-mesh for the density of states): 11 s on 16 vCPUs (AMD EPYC).", "Our DFT code, r²SCAN+SOC single point with density of states (10 atoms, 120 k-points, 960-point k-mesh for the density of states): 26 s on 16 vCPUs (AMD EPYC).", "Together these used 24 vCPU-minutes."]}}